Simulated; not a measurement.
{"formula": "YbTl3", "space_group": "Pm-3m", "property": "relaxed structure and formation energy", "method": {"name": "r²SCAN", "program": "our DFT code", "known_error": "On alloys and other crystals with few anions or none in our tests, it missed measured formation enthalpies by 0.05 eV per atom and volumes by 1.5% on average."}, "notes": ["A learned potential took the relaxation's first steps, and DFT finished it. No distortion of lower symmetry was looked for, except any that an order of spins or orbitals brings, so the crystal may be unstable against one.", "The values with spin–orbit coupling rest on a further run, with no atom moved. All the others leave it out. In our tests on six compounds, our DFT code and VASP differed by 0.01 eV per atom on average in the coupling's effect on the formation energy.", "The hull is built from a list of measured and predicted phases of these elements, in the same method. Most of those were relaxed by a learned potential and then loosely by DFT, which in a few left the potential's cell as it was.", "Without spin–orbit coupling, which lowers free atoms of Tl, Pb, Bi and Po, the cohesive energy is too high.", "The states at the Fermi level are averaged over about 0.1 eV.", "The formation energy is relative to fcc Yb and hcp Tl.", "r²SCAN binds trivalent Yb too weakly, by about 0.6 eV for each Yb atom beyond its usual error, and divalent YbCl₂ by 0.4, in our tests against measurement. It also puts Yb's filled 4f levels too high, which narrows the gap of a compound of divalent Yb or closes it."], "caution": "Some of these results are doubtful; see the notes after them.", "values": {"formation_energy_eV_per_atom": -0.286, "energy_above_hull_meV_per_atom": 0, "cohesive_energy_eV_per_atom": 2.36, "band_gap_eV": 0.0, "states_at_fermi_level_per_eV_per_atom": 0.65, "unenhanced_sommerfeld_coefficient_mJ_per_K2_per_mol_of_atoms": 1.53, "density_g_per_cm3": 12.06, "volume_Å3_per_atom": 27.06, "magnetic_order": "none", "formation_energy_with_spin_orbit_eV_per_atom": -0.327, "band_gap_with_spin_orbit_eV": 0.0, "states_at_fermi_level_with_spin_orbit_per_eV_per_atom": 0.79, "dimensions_of_bonding": 3, "is_polar": false, "nearest_neighbours_Å": {"Yb–Tl": 3.37}, "neighbours": {"Yb": "12 Tl at 3.37 Å [cuboctahedron]", "Tl": "4 Yb at 3.37 Å and 8 Tl at 3.37 Å [cuboctahedron]"}, "lowest_mixture_of_other_formulas": [{"formula": "Yb3Tl5", "space_group": "Cmcm", "share_of_atoms": 0.667, "formation_energy_eV_per_atom": -0.404, "structure_is_by_analogy": true}, {"formula": "Tl", "share_of_atoms": 0.333}], "energy_above_that_mixture_meV_per_atom": -17}, "measured": ["Measured: formation enthalpy -26.21 kcal/mol, or -0.2841 eV/atom (AuCu3 type, 298 K, DTA)."], "structure": {"cell": {"a": 4.766}, "sites": [["Yb", "1a", 0, 0, 0], ["Tl", "3c", 0, 0.5, 0.5]], "relaxed_in": "r²SCAN", "before_relaxation": {"source": "a calculated one from the Materials Project", "space_group": "Pm-3m", "cell": {"a": 4.86}, "sites": [["Yb", "1a", 0, 0, 0], ["Tl", "3c", 0, 0.5, 0.5]]}}, "notes_on_the_results": {"notes": ["Learned potentials relaxed some other structures of this formula and put them higher, and DFT didn't calculate them, so one may still be lower. The nearest is in space group P6_3/mmc, and is estimated to lie about 30 meV per atom higher.", "The relaxed crystal is itself among the listed phases, one from the Materials Project, and the Materials Project or the COD lists a sample in its space group.", "No lower state came from starting with parallel or opposed spins."]}, "run_times": {"relaxation_and_ground_state": ["Our DFT code, r²SCAN single point, 8 runs: from 4 s (4 atoms, 432 k-points, light settings) to 36 s (8 atoms, 250 k-points, spin-polarised, light settings) on 4 vCPUs (AMD EPYC), summing to 2.1 min.", "Our DFT code, r²SCAN relaxation, 2 runs (4 atoms): 19 s (500 k-points, 5 steps) and 20 s (2,048 k-points, 2 steps) on 4 vCPUs (AMD EPYC).", "Our DFT code, r²SCAN single point with band energies (4 atoms, 500 k-points, bands at 85 k-points): 9 s on 4 vCPUs (AMD EPYC).", "Our DFT code, r²SCAN single point with density of states (4 atoms, 1,372 k-points): 14 s on 4 vCPUs (AMD EPYC).", "Our DFT code, r²SCAN+SOC single point with density of states (4 atoms, 1,372 k-points): 25 s on 16 vCPUs (AMD EPYC).", "Together these used 19 vCPU-minutes."]}}